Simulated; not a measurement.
{"formula": "SrCu2O2", "space_group": "I4_1/amd", "property": "relaxed structure and ground state", "method": {"name": "r²SCAN", "program": "VASP 6.6.1", "in_general": "The crystal is relaxed with density functional theory in VASP, a plane-wave PAW code, using r²SCAN, a meta-GGA functional, with spin. DFT starts from a learned potential's guess (PET-MAD or PET-OMat) where that lies near the starting structure, and from the starting structure too where the guess goes far. A few collinear magnetic orders are tried wherever a moment survives, and the relaxation keeps the starting symmetry unless such an order lowers it. All this is at 0 K, for perfectly ordered crystals, without zero-point energy, spin–orbit coupling, a Hubbard U or long-range dispersion forces. VASP gives the energies, forces and stresses, and our own optimiser moves the atoms and the cell, with the stress corrected for the finite cutoff.", "caveats": ["r²SCAN binds monovalent Cu in oxides too weakly against divalent Cu and the metal, by about 0.1 eV for each Cu atom in our test against measurement. So it makes Cu₂O unstable against CuO and Cu, though the real one is stable."]}, "notes": ["r²SCAN binds monovalent Cu in oxides too weakly against divalent Cu and the metal, by about 0.1 eV for each Cu atom in our test against measurement. So it makes Cu₂O unstable against CuO and Cu, though the real one is stable."], "values": {"volume_Å3_per_atom": 14.6, "density_g_per_cm3": 5.61, "formation_energy_eV_per_atom": -1.53, "cohesive_energy_eV_per_atom": 4.57, "band_gap_eV": 2.13, "least_direct_gap_eV": 2.13, "magnetic_order": "none"}, "structure": {"origin_choice": 2, "cell": {"a": 5.458, "c": 9.803}, "sites": [["Sr", "4a", 0, 0.75, 0.125], ["Cu", "8d", 0, 0, 0.5], ["O", "8e", 0, 0.25, 0.1249]], "relaxed_in": "r²SCAN", "starting_structure": "a calculated one from the Materials Project", "before_relaxation": {"space_group": "I4_1/amd", "origin_choice": 2, "cell": {"a": 5.451, "c": 9.829}, "sites": [["Sr", "4a", 0, 0.75, 0.125], ["Cu", "8d", 0, 0, 0.5], ["O", "8e", 0, 0.25, 0.1248]]}}, "notes_on_the_results": {"notes": ["Relaxed SrCu₂O₂: space group I4_1/amd, 10 atoms in the primitive cell, 14.60 Å³ per atom, 5.61 g/cm³", "Neighbours: Sr has 6 O (2 at 2.45 and 4 at 2.73 Å) [SrO₆ octahedron, uneven bonds]. Cu has 2 O at 1.83 Å (180° apart) and 2 Cu at 2.73 Å. O has 2 Cu at 1.83 Å (96° apart) and 3 Sr (1 at 2.45 and 2 at 2.73 Å). The shortest Sr–Cu distance is 3.29 Å and Sr–Sr 3.67 Å.", "Formation energy: −1.530 eV per atom, from fcc Sr (space group Fm-3m, ferromagnetic in r²SCAN, unlike the real metal; the moments lower it by about 8 meV per atom), fcc Cu (space group Fm-3m) and O₂ molecules.", "Magnetism: no moments survive from a start with parallel spins.", "Band gap (r²SCAN): 2.13 eV, direct, at Γ."]}, "run_times": {"this_calculation": ["VASP, r²SCAN single point, 2 runs (10 atoms): 68 s (32 k-points, spin-polarised, light settings) and 1.7 min (147 k-points) on 4 vCPUs.", "The learned potential PET-OMat, finite-difference Hessian to precondition DFT's relaxation (10 atoms): 8 s on 4 vCPUs (AMD EPYC).", "VASP, r²SCAN relaxation (10 atoms, 32 k-points, 3 steps): 4.2 min on 4 vCPUs (AMD EPYC).", "VASP, r²SCAN single point with band energies (10 atoms, 75 k-points, bands at 64 k-points): 4.4 min on 4 vCPUs (AMD EPYC).", "Together these used 46 vCPU-minutes."]}}